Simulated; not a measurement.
{"formula": "Hf2AuN", "space_group": "Cmcm", "property": "orbital make-up of the electronic states", "method": {"name": "r²SCAN, with Löwdin's projections of the states", "program": "our DFT code", "known_error": "In our tests on 61 crystals, our DFT code and VASP agreed within 0.05 eV on a centre and 1 point on a share nine times in ten, but another choice of orbitals often changes a share by 10 to 60% of itself, and typically moves a centre by 0.1 eV, or by 0.3 for an early metal's d and 0.7 for a metal's p."}, "notes": ["Our DFT code projects the states on free atoms' orbitals, made orthogonal by Löwdin's method, and our own script averages over energy, so counts and shares are approximate.", "A shell's centre is the mean energy of the middle 80% of its filled states, over all its element's atoms, and its marks are the means around their 10% and 90% points. Its count includes its share of the bonds, so a formally empty shell has one too.", "What a shell has below the lowest energy that is counted, as in the 2s bands of N, O and F, is left out, so its count can be short.", "Energies are from the Fermi level, and states are counted down to −12 eV. A shell may have gaps between its marks, so its centre is a mean and needn't be a level. Weight in a distant band can pull a mark far out, and the centre too.", "Densities of states are of both spins, and are converged to about 5%, except beside narrow peaks and in dips. Those at the Fermi level are averaged over about 0.1 eV, so beside a steep edge they take in its tail.", "The rest of the states lies in shells that aren't named, such as most elements' outer s, or in no orbital, as between the atoms. Most metals' empty p shells aren't projected on, so their neighbours' counts and shares take in part of that weight.", "These states are calculated without spin–orbit coupling, which would split Au 5d and Hf 5d."], "values": {"filled_shells": {"Hf 5d": {"electrons_per_atom": 2.8, "centre_eV": -3.14, "lower_mark_eV": -6.7, "upper_mark_eV": -0.5}, "Au 5d": {"electrons_per_atom": 9.5, "centre_eV": -5.16, "lower_mark_eV": -6.5, "upper_mark_eV": -3.7}, "N 2p": {"electrons_per_atom": 4.1, "centre_eV": -5.63, "lower_mark_eV": -7.2, "upper_mark_eV": -4.0}}, "states_at_the_fermi_level_per_eV_per_atom": 0.25, "mean_states_per_eV_per_atom_in_ranges_from_the_fermi_level": {"−1.5 to 0 eV": 0.52, "−0.3 to 0 eV": 0.28, "0 to 0.3 eV": 0.26, "0 to 1.5 eV": 0.39}, "shares_at_the_fermi_level_percent": {"Hf 5d": 72, "Au 5d": 5, "N 2p": 5, "the rest": 19}, "states_at_the_fermi_level_per_eV_per_atom_of_its_element": {"Hf 5d": 0.36, "Au 5d": 0.049, "N 2p": 0.046}}, "structure": {"cell": {"a": 3.213, "b": 17.059, "c": 4.519}, "sites": [["Hf", "4c", 0, 0.1075, 0.25], ["Hf", "4c", 0, 0.2886, 0.25], ["Au", "4c", 0, 0.4535, 0.25], ["N", "4c", 0, 0.698, 0.25]], "relaxed_in": "r²SCAN", "starting_structure": "a calculated one from the Alexandria database"}, "ground_state": {"method": "r²SCAN", "program": "our DFT code", "energy_above_hull_meV_per_atom": 0, "magnetic_order": "none"}, "notes_on_the_results": {"notes": ["Within 1.5 eV of the Fermi level the density of states, per eV and atom and averaged over about 0.1 eV, is highest (0.71) at the upper end of that range. Within 1.5 eV of the Fermi level it is lowest (0.25) at +0.05 eV."]}, "run_times": {"this_property": ["Our DFT code, r²SCAN single point with density of states (8 atoms, 968 k-points, 6,615-point k-mesh for the density of states): 46 s on 16 vCPUs (AMD EPYC)."]}}